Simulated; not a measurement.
{"formula": "Ca", "space_group": "Fm-3m", "property": "sound speeds, the Debye temperature, and rough estimates of the thermal conductivity", "method": {"name": "Christoffel's equation for sound, starting from the crystal as relaxed in MS2", "program": "VASP 6.6.1", "run_in": "MS2", "by_quantity": ["Debye temperature, longitudinal speed of sound, transverse speed of sound: MS2, from the elastic constants"], "in_general": "The elastic constants, from strained cells in the ground state's own method, give the speeds and the Debye temperature. Cahill's model gives the conductivity of a glass, and Slack's formula a rough one for the crystal, with no scattering calculated and the anharmonicity guessed from Poisson's ratio. In our test on 51 measured crystals, with r²SCAN's elastic constants, Slack's was typically off by a factor of 2.6, either way. The ground state's own program gives the stresses. Our own scripts fit the elastic constants to them, and apply the published formulas.", "caveats": ["In our tests on magnetic metals, MS2's runs in VASP on one structure settled in states up to 0.17 eV per atom apart."]}, "values": {"longitudinal_sound_speed_of_a_polycrystal_in_km/s": 4.52, "shear_sound_speed_of_a_polycrystal_in_km/s": 2.55, "Debye_mean_of_the_sound_speeds_in_km/s": 2.7, "highest_sound_speed_in_any_direction_in_km/s": 5.27, "lowest_sound_speed_in_any_direction_in_km/s": 1.58, "acoustic_impedance_of_a_polycrystal_in_MRayl": 7.1, "Debye_temperature_from_the_elastic_constants_in_K": 231, "least_lattice_thermal_conductivity_at_300_K_by_Cahill's_model_in_W/(m_K)": 0.42, "lattice_thermal_conductivity_at_300_K_by_Slack's_formula_in_W/(m_K)": null}, "structure": {"cell": {"a": 5.529}, "sites": [["Ca", "4a", 0, 0, 0]], "relaxed_in": "MS2", "starting_structure": "a measured one from the Crystallography Open Database"}, "notes_on_the_results": {"notes": ["Sound, from the elastic constants by VASP's MS2: in a polycrystal 4.52 km/s lengthwise and 2.55 in shear, from a bulk modulus of 18.5 GPa, a shear modulus of 10.2 GPa and a density of 1.57 g/cm³. Its acoustic impedance is 7.1 MRayl.", "The three waves' speeds in km/s are 3.88, 3.47 and 3.47 along a. Over all directions they range from 1.58 to 5.27.", "Debye temperature: 231 K, from a mean speed of 2.70 km/s, which is over the single crystal's directions and weights the slowest waves most.", "Cahill's model gives 0.42 W/(m K) at 300 K for the conductivity that its lattice would have as a glass, which is roughly the least that it could have.", "In MS2 it is a metal, whose electrons carry and scatter heat, so Slack's estimate is left out."]}, "run_times": {"this_calculation": ["The learned potential PET-OMat, finite-difference Hessian to precondition DFT's relaxation, 3 runs (1 atom): 1 s each on 4 vCPUs (AMD EPYC), summing to 3 s.", "VASP, MS2 relaxation in a fixed cell for the elastic constants, 3 runs (1 atom, 21×21×21 k-mesh, spin-polarised, 1 step): 40 s to 5.0 min each on 16 vCPUs (AMD EPYC), summing to 9.4 min.", "Together these used 2.5 vCPU-hours."]}}